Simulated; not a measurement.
{"formula": "AmSbO4", "space_group": "P2_1/c", "property": "band gap", "method": {"name": "HSE06, without phonons or spin–orbit coupling", "program": "our DFT code", "known_error": "We have no test on such magnets, and in our tests on four magnetic dioxides of actinides HSE06 missed the measured gap by 0.3 eV on average."}, "notes": ["With americium this gap may depend on the code: in our one test, of its diiodide, VASP's was 0.4 eV narrower than our DFT code's.", "HSE06 with spin–orbit coupling isn't set up here for magnets.", "Spin–orbit coupling, which is left out, splits a partly filled f shell, and may change this gap markedly.", "The remaining notes are on the crystal's structure and ground state.", "Rough estimates, from structures that learned potentials relaxed, put some other structures of this formula higher, and DFT didn't calculate them.", "Nearly all the compounds of Am from which the hull is built are copies of like elements' compounds, so a missing competing phase is likelier than usual.", "A partly filled 5f shell has several states in r²SCAN, and a calculation can end in one that is up to 0.1 eV per atom above the lowest, with another gap and another ranking of the magnetic orders. In our tests against measurement, r²SCAN bound trivalent americium too weakly, by about 0.8 eV for each Am atom, and tetravalent by 0.4. So it can make americium divalent where it really isn't.", "The ground state's moments on americium are the spins alone, without the orbital moments that spin–orbit coupling brings. In trivalent americium, the usual kind, the orbital moment cancels the spin, so americium may really have no moment.", "r²SCAN puts the filled 5f levels of americium too high and the empty ones too low, so the real gap may be much wider than r²SCAN's, as it was by 1.5 to 2 eV in our tests of three dioxides.", "The ground state's two gaps alone don't show whether spin–orbit coupling has inverted the bands.", "r²SCAN can choose the wrong magnetic order, or give one to a crystal that really has none."], "caution": "The crystal's structure or ground state is in some doubt; see the notes after the results.", "values": {"band_gap_eV": 2.34, "gap_type": "direct", "valence_top_at": "Γ", "conduction_bottom_at": "Γ", "least_direct_gap_eV": 2.34, "band_gap_with_spin_orbit_eV": null}, "structure": {"cell": {"a": 7.697, "b": 5.462, "c": 7.656, "beta": 100.29}, "sites": [["Am", "4e", 0.1454, 0.2291, 0.3986], ["Sb", "4e", 0.3371, 0.7327, 0.1976], ["O", "4e", 0.1221, 0.5179, 0.1696], ["O", "4e", 0.1653, -0.003, 0.1322], ["O", "4e", 0.3302, 0.6408, 0.9437], ["O", "4e", 0.4424, 0.0844, 0.8007]], "relaxed_in": "r²SCAN", "starting_structure": "a guess, made by putting other elements into another crystal's structure, with its cell estimated from like compounds, by learned potentials and a fit to DFT's volumes"}, "ground_state": {"method": "r²SCAN", "program": "our DFT code", "energy_above_hull_meV_per_atom": 0, "band_gap_eV": 0.72, "band_gap_with_spin_orbit_eV": 0.35, "magnetic_order": "antiferromagnetic", "kind_of_order_is_decided_in_this_method": false}, "notes_on_the_results": {"notes": ["The remaining notes are on the crystal's structure and ground state.", "The magnetic order is undecided, since the lowest states are too close to rank with confidence.", "The gap depends on the order: in r²SCAN and on the same k-points, another state, with a net moment of 3.0 μB per formula unit, has a gap that is 0.11 eV narrower."]}, "run_times": {"this_property": ["Our DFT code, HSE06 single point with band energies, 2 runs (24 atoms, 24 k-points, bands at 5 k-points, spin-polarised): 4.9 to 12 min each on 16 vCPUs.", "Our DFT code, PBEsol+U single point, 2 runs (24 atoms, 12 k-points, spin-polarised): 47 to 54 s each on 4 vCPUs (Intel Xeon).", "Our DFT code, PBEsol+U search for the lowest filling of the orbitals (24 atoms, 12 k-points, spin-polarised, light settings): 3.7 min on 4 vCPUs (Intel Xeon).", "Together these used 4.9 vCPU-hours."]}}